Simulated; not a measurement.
{"formula": "RbPd2H", "space_group": "Fd-3m", "property": "band gap", "method": {"name": "HSE06, without phonons or spin–orbit coupling, but for the values that name the coupling", "program": "dft", "known_error": "In our tests on nine compounds of Pd, Pt or Ir without moments, none an oxide, fluoride or chloride, HSE06 missed the measured gap by 0.3 eV on average, either way."}, "notes": ["HSE06's band edges were sought on its k-mesh, at points where the ground state's bands lie at or near their edges, and where its own levels pointed to a narrower gap. So a place that symmetry doesn't fix is usually taken from those bands, and is only rough.", "Coordinates of k are in the reciprocal axes of the conventional cell."], "structure": {"origin_choice": 2, "cell": {"a": 8.299}, "sites": [["Rb", "8a", 0.125, 0.125, 0.125], ["Pd", "16d", 0.5, 0.5, 0.5], ["H", "8b", 0.375, 0.375, 0.375]], "relaxed_in": "r²SCAN", "starting_structure": "a calculated one from the Alexandria database"}, "values": {"band_gap_eV": 1.21, "gap_type": "indirect", "valence_top_at": "Γ", "conduction_bottom_at": "near k = (0.62, 0.62, 0)", "least_direct_gap_eV": 1.61, "least_direct_gap_at": "near k = (0.56, 0.56, 0.33)", "band_gap_with_spin_orbit_eV": 1.17}, "ground_state": {"method": "r²SCAN", "program": "dft", "energy_above_hull_meV_per_atom": 0, "band_gap_eV": 0.59, "magnetic_order": "none"}, "notes_on_the_results": {"notes": ["The gap with spin–orbit coupling is HSE06's, less the 0.04 eV that the coupling takes from the gap in r²SCAN on this structure."]}, "run_times": {"this_property": ["HSE06 single point with band energies (8 atoms, 5×5×5 k-mesh, bands at 3 k-points): 38 s on 16 vCPUs (Intel Xeon).", "r²SCAN+SOC single point with band energies (8 atoms, 5×5×5 k-mesh, with a search for the band edges over many further k-points): 10 s on 16 vCPUs (Intel Xeon).", "Together these used 13 vCPU-minutes.", "Of these, the runs added for a study of the band edges with spin–orbit coupling (methods run: r²SCAN+SOC) used 2.7 vCPU-minutes.", "A calculation may also rest on runs that weren't added for it."]}}